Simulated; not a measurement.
{"formula": "CdS", "space_group": "P6_3mc", "property": "the optical frequencies, with the atoms that move in each", "method": {"name": "lattice dynamics at Γ, starting from the crystal as relaxed in r²SCAN+D3", "program": "our DFT code", "run_in": "r²SCAN+D3", "as_run": ["Our DFT code calculated the vibrations at Γ by perturbation theory in r²SCAN+D3, for the relaxed crystal."], "in_general": "The harmonic frequencies at the zone centre of the primitive cell are calculated in the ground state's own method and magnetic order, for a metal or an insulator. They leave out the longitudinal shift, anharmonicity and the rest of the zone, so they can't show that a crystal is stable. Against 15 or more crystals' measurements, r²SCAN's and HSE06's highest frequency was typically 2 or 3% off, more if soft. Our DFT code gives the force constants, or VASP the forces on displaced atoms, from which our own scripts take them. The scripts impose the crystal's symmetry and the acoustic sum rule, and find the modes."}, "notes": ["Our DFT code calculated the vibrations at Γ by perturbation theory in r²SCAN+D3, for the relaxed crystal."], "values": {"lowest_optical_vibration_at_Γ_in_cm⁻¹": 41, "highest_vibration_at_Γ_without_the_longitudinal_shift_in_cm⁻¹": 301}, "structure": {"cell": {"a": 4.144, "c": 6.728}, "sites": [["Cd", "2b", "1/3", "2/3", 0], ["S", "2b", "1/3", "2/3", 0.3773]], "relaxed_in": "r²SCAN+D3", "starting_structure": "a measured one from the Crystallography Open Database"}, "notes_on_the_results": {"notes": ["Optical vibrations at Γ in cm⁻¹, each with the element that has the largest share of its kinetic energy: 41 (×2, 83% Cd), 135 (97% Cd), 229 (78% S), 238 (×2, 78% S), 252 (×2, 83% S), 301 (97% S). In a polar crystal these are the transverse frequencies.", "Each element's frequency in cm⁻¹, if one of its atoms moved in every primitive cell, all in step, with the other atoms held, as a root mean square over sites and directions: Cd 117 and S 232. The root mean square of all the frequencies at Γ, with the three acoustic ones as zero, is 184 cm⁻¹."]}, "run_times": {"this_calculation": ["Our DFT code, r²SCAN+D3 DFPT Γ-point phonons with their ground state (4 atoms, 196 k-points): 52 s on 4 vCPUs (Intel Xeon)."]}}